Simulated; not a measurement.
{"formula": "MgSeO3", "space_group": "Pnma", "property": "infrared spectrum", "method": {"name": "r²SCAN, from the harmonic vibrations at Γ and the Born charges", "program": "dft", "known_error": "In our tests of r²SCAN on 200 measured infrared and Raman lines of 41 crystals, half of the frequencies were within 1.6% and nine in ten within 7%, soft ones worst, but no intensity was compared with a measurement."}, "notes": ["By symmetry, the optical modes are 7Ag + 5B1g + 7B2g + 5B3g, seen in Raman spectra alone; 9B1u + 7B2u + 9B3u, seen in infrared spectra alone; and 8Au, seen in neither.", "Only a few kinds of bond are examined in naming a mode's motion, so it may also stretch others.", "The lines are at their harmonic, transverse frequencies. Stability away from Γ wasn't calculated. Intensities are areas, averaged over directions and for a mole of the formula as it's written. A relative one has the largest as 100, and is null where symmetry forbids the line. Brackets give the direction of the field that is absorbed. Only the main shares of the kinetic energy are given.", "The remaining notes are on the crystal's structure and ground state.", "A real form can lie above another if it is made at high pressure or temperature. DFT can also misrank two forms, as r²SCAN puts rutile above anatase, and hcp Co above bcc.", "The gap in r²SCAN is typically 20 to 30% too narrow, by our tests."], "caution": "Some of these results are doubtful; see the notes after them.", "values": {"infrared_active_lines": 25, "strongest_line_cm-1": 660, "its_intensity_km_per_mol": 588, "total_intensity_km_per_mol": 2964, "highest_polar_longitudinal_frequency_cm-1": 823, "lines": [{"frequency_cm-1": 140, "symmetry": "Au", "relative_intensity": null, "raman_active": false, "kinetic_energy": "Se 73%, O 17%", "motion": "shifts SeO₃ groups"}, {"frequency_cm-1": 147, "symmetry": "B3u (∥ a)", "relative_intensity": 0, "raman_active": false, "kinetic_energy": "Se 62%, Mg 23%, O 15%", "motion": "shifts SeO₃ groups"}, {"frequency_cm-1": 147, "symmetry": "B1u (∥ c)", "relative_intensity": 1, "raman_active": false, "kinetic_energy": "Se 65%, O 18%, Mg 17%", "motion": "shifts SeO₃ groups"}, {"frequency_cm-1": 152, "symmetry": "Ag", "relative_intensity": null, "raman_active": true, "kinetic_energy": "Se 75%, O 25%", "motion": "shifts SeO₃ groups"}, {"frequency_cm-1": 155, "symmetry": "B3g", "relative_intensity": null, "raman_active": true, "kinetic_energy": "Se 72%, O 28%", "motion": "shifts SeO₃ groups"}, {"frequency_cm-1": 157, "symmetry": "B2u (∥ b)", "relative_intensity": 4, "raman_active": false, "kinetic_energy": "Mg 47%, O 43%"}, {"frequency_cm-1": 164, "symmetry": "B1g", "relative_intensity": null, "raman_active": true, "kinetic_energy": "Se 74%, O 26%", "motion": "shifts SeO₃ groups"}, {"frequency_cm-1": 164, "symmetry": "B2g", "relative_intensity": null, "raman_active": true, "kinetic_energy": "Se 75%, O 25%", "motion": "shifts SeO₃ groups"}, {"frequency_cm-1": 184, "symmetry": "Ag", "relative_intensity": null, "raman_active": true, "kinetic_energy": "Se 65%, O 35%", "motion": "shifts SeO₃ groups"}, {"frequency_cm-1": 205, "symmetry": "B2g", "relative_intensity": null, "raman_active": true, "kinetic_energy": "Se 81%, O 19%", "motion": "shifts SeO₃ groups"}, {"frequency_cm-1": 207, "symmetry": "Au", "relative_intensity": null, "raman_active": false, "kinetic_energy": "O 87%", "motion": "turns SeO₃ groups"}, {"frequency_cm-1": 231, "symmetry": "Au", "relative_intensity": null, "raman_active": false, "kinetic_energy": "Mg 63%, O 32%"}, {"frequency_cm-1": 241, "symmetry": "Au", "relative_intensity": null, "raman_active": false, "kinetic_energy": "Mg 82%"}, {"frequency_cm-1": 251, "symmetry": "B1u (∥ c)", "relative_intensity": 15, "raman_active": false, "kinetic_energy": "O 71%", "motion": "turns SeO₃ groups"}, {"frequency_cm-1": 252, "symmetry": "B2u (∥ b)", "relative_intensity": 5, "raman_active": false, "kinetic_energy": "Mg 87%", "motion": "stretches Mg–O"}, {"frequency_cm-1": 254, "symmetry": "Ag", "relative_intensity": null, "raman_active": true, "kinetic_energy": "O 87%", "motion": "turns SeO₃ groups"}, {"frequency_cm-1": 261, "symmetry": "B3u (∥ a)", "relative_intensity": 18, "raman_active": false, "kinetic_energy": "Mg 76%, Se 17%", "motion": "stretches Mg–O"}, {"frequency_cm-1": 268, "symmetry": "B2u (∥ b)", "relative_intensity": 30, "raman_active": false, "kinetic_energy": "O 60%, Mg 39%"}, {"frequency_cm-1": 274, "symmetry": "B3u (∥ a)", "relative_intensity": 11, "raman_active": false, "kinetic_energy": "O 84%", "motion": "turns SeO₃ groups"}, {"frequency_cm-1": 278, "symmetry": "B1u (∥ c)", "relative_intensity": 44, "raman_active": false, "kinetic_energy": "Mg 76%", "motion": "stretches Mg–O"}, {"frequency_cm-1": 279, "symmetry": "Au", "relative_intensity": null, "raman_active": false, "kinetic_energy": "Mg 68%, O 31%", "motion": "stretches Mg–O"}, {"frequency_cm-1": 279, "symmetry": "B2g", "relative_intensity": null, "raman_active": true, "kinetic_energy": "O 95%", "motion": "turns SeO₃ groups"}, {"frequency_cm-1": 284, "symmetry": "B1g", "relative_intensity": null, "raman_active": true, "kinetic_energy": "O 99%", "motion": "turns SeO₃ groups"}, {"frequency_cm-1": 298, "symmetry": "B3u (∥ a)", "relative_intensity": 0, "raman_active": false, "kinetic_energy": "Mg 77%", "motion": "stretches Mg–O"}, {"frequency_cm-1": 299, "symmetry": "B1u (∥ c)", "relative_intensity": 3, "raman_active": false, "kinetic_energy": "Mg 98%", "motion": "stretches Mg–O"}, {"frequency_cm-1": 301, "symmetry": "B2u (∥ b)", "relative_intensity": 20, "raman_active": false, "kinetic_energy": "Mg 58%, O 35%", "motion": "stretches Mg–O"}, {"frequency_cm-1": 305, "symmetry": "B3g", "relative_intensity": null, "raman_active": true, "kinetic_energy": "O 99%", "motion": "turns SeO₃ groups"}, {"frequency_cm-1": 319, "symmetry": "B1g", "relative_intensity": null, "raman_active": true, "kinetic_energy": "O 95%", "motion": "turns SeO₃ groups"}, {"frequency_cm-1": 333, "symmetry": "B3u (∥ a)", "relative_intensity": 4, "raman_active": false, "kinetic_energy": "Mg 50%, O 48%", "motion": "stretches Mg–O"}, {"frequency_cm-1": 350, "symmetry": "B2u (∥ b)", "relative_intensity": 4, "raman_active": false, "kinetic_energy": "Mg 47%, O 46%", "motion": "stretches Mg–O"}, {"frequency_cm-1": 352, "symmetry": "Au", "relative_intensity": null, "raman_active": false, "kinetic_energy": "Mg 57%, O 41%", "motion": "stretches Mg–O"}, {"frequency_cm-1": 362, "symmetry": "B1u (∥ c)", "relative_intensity": 5, "raman_active": false, "kinetic_energy": "Mg 62%, O 36%", "motion": "stretches Mg–O"}, {"frequency_cm-1": 379, "symmetry": "B1u (∥ c)", "relative_intensity": 12, "raman_active": false, "kinetic_energy": "O 76%", "motion": "bends SeO₃ groups"}, {"frequency_cm-1": 388, "symmetry": "B3g", "relative_intensity": null, "raman_active": true, "kinetic_energy": "O 99%", "motion": "turns SeO₃ groups"}, {"frequency_cm-1": 393, "symmetry": "Ag", "relative_intensity": null, "raman_active": true, "kinetic_energy": "O 90%", "motion": "bends SeO₃ groups"}, {"frequency_cm-1": 414, "symmetry": "B1g", "relative_intensity": null, "raman_active": true, "kinetic_energy": "O 99%", "motion": "bends SeO₃ groups"}, {"frequency_cm-1": 417, "symmetry": "B3g", "relative_intensity": null, "raman_active": true, "kinetic_energy": "O 93%", "motion": "bends SeO₃ groups"}, {"frequency_cm-1": 425, "symmetry": "B2g", "relative_intensity": null, "raman_active": true, "kinetic_energy": "O 95%", "motion": "bends SeO₃ groups"}, {"frequency_cm-1": 428, "symmetry": "Au", "relative_intensity": null, "raman_active": false, "kinetic_energy": "O 94%", "motion": "bends SeO₃ groups"}, {"frequency_cm-1": 428, "symmetry": "B3u (∥ a)", "relative_intensity": 8, "raman_active": false, "kinetic_energy": "O 50%, Mg 36%", "motion": "bends SeO₃ groups"}, {"frequency_cm-1": 449, "symmetry": "Ag", "relative_intensity": null, "raman_active": true, "kinetic_energy": "O 90%", "motion": "bends SeO₃ groups"}, {"frequency_cm-1": 459, "symmetry": "B2u (∥ b)", "relative_intensity": 30, "raman_active": false, "kinetic_energy": "O 90%", "motion": "bends SeO₃ groups"}, {"frequency_cm-1": 470, "symmetry": "B3u (∥ a)", "relative_intensity": 45, "raman_active": false, "kinetic_energy": "O 80%", "motion": "bends SeO₃ groups"}, {"frequency_cm-1": 481, "symmetry": "B1u (∥ c)", "relative_intensity": 13, "raman_active": false, "kinetic_energy": "O 83%", "motion": "bends SeO₃ groups"}, {"frequency_cm-1": 500, "symmetry": "B2g", "relative_intensity": null, "raman_active": true, "kinetic_energy": "O 93%", "motion": "bends SeO₃ groups"}, {"frequency_cm-1": 660, "symmetry": "B2u (∥ b)", "relative_intensity": 100, "raman_active": false, "kinetic_energy": "O 84%", "motion": "stretches Se–O antisymmetrically"}, {"frequency_cm-1": 661, "symmetry": "B3g", "relative_intensity": null, "raman_active": true, "kinetic_energy": "O 81%, Se 19%", "motion": "stretches Se–O antisymmetrically"}, {"frequency_cm-1": 682, "symmetry": "Au", "relative_intensity": null, "raman_active": false, "kinetic_energy": "O 84%, Se 15%", "motion": "stretches Se–O antisymmetrically"}, {"frequency_cm-1": 682, "symmetry": "Ag", "relative_intensity": null, "raman_active": true, "kinetic_energy": "O 83%, Se 17%", "motion": "stretches Se–O antisymmetrically"}, {"frequency_cm-1": 689, "symmetry": "B2g", "relative_intensity": null, "raman_active": true, "kinetic_energy": "O 83%, Se 17%", "motion": "stretches Se–O antisymmetrically"}, {"frequency_cm-1": 690, "symmetry": "B1u (∥ c)", "relative_intensity": 91, "raman_active": false, "kinetic_energy": "O 81%, Se 18%", "motion": "stretches Se–O antisymmetrically"}, {"frequency_cm-1": 709, "symmetry": "B3u (∥ a)", "relative_intensity": 0, "raman_active": false, "kinetic_energy": "O 80%, Se 18%", "motion": "stretches Se–O antisymmetrically"}, {"frequency_cm-1": 752, "symmetry": "Ag", "relative_intensity": null, "raman_active": true, "kinetic_energy": "O 90%", "motion": "stretches Se–O symmetrically"}, {"frequency_cm-1": 754, "symmetry": "B1g", "relative_intensity": null, "raman_active": true, "kinetic_energy": "O 81%, Se 19%", "motion": "stretches Se–O antisymmetrically"}, {"frequency_cm-1": 764, "symmetry": "B2g", "relative_intensity": null, "raman_active": true, "kinetic_energy": "O 90%", "motion": "stretches Se–O symmetrically"}, {"frequency_cm-1": 768, "symmetry": "B3u (∥ a)", "relative_intensity": 38, "raman_active": false, "kinetic_energy": "O 88%", "motion": "stretches Se–O symmetrically"}, {"frequency_cm-1": 795, "symmetry": "B1u (∥ c)", "relative_intensity": 0, "raman_active": false, "kinetic_energy": "O 89%", "motion": "stretches Se–O symmetrically"}]}, "structure": {"cell": {"a": 5.933, "b": 7.663, "c": 5.004}, "sites": [["Mg", "4a", 0, 0, 0], ["Se", "4c", 0.0224, 0.25, 0.4819], ["O", "4c", 0.0691, 0.25, 0.8208], ["O", "8d", 0.1825, 0.0787, 0.3619]], "relaxed_in": "r²SCAN", "starting_structure": "a calculated one from the Materials Project"}, "ground_state": {"method": "r²SCAN", "program": "dft", "energy_above_hull_meV_per_atom": 37, "magnetic_order": "none"}, "notes_on_the_results": {"notes": ["The second strongest line, at 690 cm⁻¹, is 91% as strong as the strongest, so a small error could make them change places.", "The Born charges, as means over directions and each element's atoms, are 2.30 for Mg, 3.03 for Se and −1.78 for O. A line's dipole needn't follow from the mean Born charges, since their principal values run from 2.37 to 3.53 for Se and from −2.69 to −1.22 for O.", "The remaining notes are on the crystal's structure and ground state.", "The crystal lies 37 meV per atom above another structure of this formula, one built by analogy with a form of NiSeO₃, in space group C2/c."]}, "run_times": {"this_property": ["r²SCAN DFPT Γ-point phonons, permittivity and Born charges with their ground state (20 atoms, 54 k-points, further k-points of its own for the field's response): 34 s on 16 vCPUs (AMD EPYC)."]}}